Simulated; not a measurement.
{"formula": "Nb2SnC", "space_group": "P6_3/mmc", "property": "relaxed structure and ground state", "method": {"name": "r²SCAN", "program": "VASP 6.6.1", "in_general": "The crystal is relaxed with density functional theory in VASP, a plane-wave PAW code, using r²SCAN, a meta-GGA functional, with spin. DFT starts from a learned potential's guess (PET-MAD or PET-OMat) where that lies near the starting structure, and from the starting structure too where the guess goes far. A few collinear magnetic orders are tried wherever a moment survives, and the relaxation keeps the starting symmetry unless such an order lowers it. All this is at 0 K, for perfectly ordered crystals, without zero-point energy, spin–orbit coupling, a Hubbard U or long-range dispersion forces. VASP gives the energies, forces and stresses, and our own optimiser moves the atoms and the cell, with the stress corrected for the finite cutoff.", "caveats": ["Grey tin, the reference for Sn, really lies about 0.02 eV per atom below white tin, the metal (Mehl et al., arXiv:2010.07168), and r²SCAN makes that 0.13. So a metal's formation energy can be about 0.1 eV too high for each Sn atom, as our fit to measured intermetallics also finds, with a wide scatter. That changes its energy above competing phases only as far as elemental Sn is one of those competing phases."]}, "notes": ["Grey tin, the reference for Sn, really lies about 0.02 eV per atom below white tin, the metal (Mehl et al., arXiv:2010.07168), and r²SCAN makes that 0.13. So a metal's formation energy can be about 0.1 eV too high for each Sn atom, as our fit to measured intermetallics also finds, with a wide scatter. That changes its energy above competing phases only as far as elemental Sn is one of those competing phases."], "values": {"volume_Å3_per_atom": 15.93, "density_g_per_cm3": 8.25, "formation_energy_eV_per_atom": -0.485, "cohesive_energy_eV_per_atom": 6.4, "band_gap_eV": 0.0, "magnetic_order": "none"}, "structure": {"cell": {"a": 3.27, "c": 13.77}, "sites": [["Nb", "4f", "1/3", "2/3", 0.5823], ["Sn", "2c", "1/3", "2/3", 0.25], ["C", "2a", 0, 0, 0]], "relaxed_in": "r²SCAN", "starting_structure": "a calculated one from the Materials Project", "before_relaxation": {"space_group": "P6_3/mmc", "cell": {"a": 3.283, "c": 13.769}, "sites": [["Nb", "4f", "1/3", "2/3", 0.5833], ["Sn", "2c", "1/3", "2/3", 0.25], ["C", "2a", 0, 0, 0]]}}, "notes_on_the_results": {"notes": ["Relaxed Nb₂SnC: space group P6_3/mmc, 8 atoms in the primitive cell, 15.93 Å³ per atom, 8.25 g/cm³", "Neighbours: Nb has 3 C at 2.20 Å, 9 Nb (3 at 2.95 and 6 at 3.27 Å) and 3 Sn at 2.98 Å. Sn has 6 Nb at 2.98 Å and 6 Sn at 3.27 Å [anticuboctahedron]. C has 6 Nb at 2.20 Å [CNb₆ octahedron, angles 84 to 96°].", "Formation energy: −0.485 eV per atom, from bcc Nb (space group Im-3m), grey Sn (space group Fd-3m) and graphite (space group P6_3/mmc).", "Magnetism: no moments. No lower state came from starting with parallel spins.", "Band gap (r²SCAN): none, so it is a metal. The density of states at the Fermi level, averaged over about 0.1 eV, is 0.40 per eV per atom."]}, "run_times": {"this_calculation": ["VASP, r²SCAN single point, 4 runs (8 atoms): from 2.1 min (300 k-points, light settings) to 2.9 min (432 k-points) on 4 vCPUs, summing to 9.9 min.", "The learned potential PET-OMat, finite-difference Hessian to precondition DFT's relaxation, 2 runs (8 atoms): 10 to 11 s each on 4 vCPUs.", "VASP, r²SCAN relaxation (8 atoms, 243 k-points, 2 steps): 2.7 min on 4 vCPUs (AMD EPYC).", "VASP, r²SCAN relaxation (8 atoms, 432 k-points, 2 steps): 91 s on 16 vCPUs (AMD EPYC).", "VASP, r²SCAN single point with band energies (8 atoms, 432 k-points, bands at 96 k-points): 2.5 min on 16 vCPUs (AMD EPYC).", "Together these used 1.9 vCPU-hours."]}}